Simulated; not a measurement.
{"material": "amorphous SiO₂/largely crystalline HfO₂ with an oxide layer of 50% Na and 50% Nb", "family": "dipole layers between amorphous silica and largely crystalline hafnia", "design": {"dopant": "Na", "codopant": "Nb", "share": 50}, "added_cations_1e14_per_cm2": {"Na": 3.63, "Nb": 3.63}, "method": "Learned potentials made this structure. NEP89 quenched the two films, and PET-MAD relaxed them, and then, with every mass set to 25 u, melted the middle of the stack at 5000 K, held it at 3200 K for 4.5 ps, cooled it to 1400 K in 9 ps and then to 100 K, and relaxed it. r²SCAN at 500 eV (PAW, Γ point, dipole correction) then relaxed it for up to 12 steps, towards 0.12 eV/Å. Atoms tagged 0 stayed where the potentials put them, and those tagged 2 moved as one body. The undoped stacks' and crystalline oxides' values were calculated beforehand in the DFT code, with the same PAW files. A threshold shift is the vacuum step of a blank, which is the same stack with a layer of HfO₂, less this stack's.", "check_against_measurements": "This method missed its check: for six elements, differences between mean shifts were 0.32 V off, where 0.25 was allowed and predicting no change gives 0.44. That supports a large change's direction, and not its size. The other quantities are unchecked. No measured shift was compared for Na. No measured shift was compared for Nb.", "limits": "There is no silicon channel, gate metal or fixed charge, and the layer was put at the interface by hand. The potentials have no explicit long-range electrostatics. PET-MAD's energies favour large dipoles more than r²SCAN's do, so it probably exaggerates differences between layers. The slab's free faces can set its gap. The melt's height is fixed by an assumed volume for each oxide, which the added thickness mostly repeats.", "note": "This is one small glass. Its step scatters from glass to glass by 0.6 to 1.2 V, depending on the layer, so only the mean of many is a prediction. A state's shares are as the DFT code divides it among the atoms, and another division would give other shares.", "zero_of_the_shifts": "The blank only adds HfO₂ to HfO₂, which should shift nothing, yet its vacuum step lies 0.26 ± 0.05 V from that of the stack with no layer, for an unknown cause. So the zero of these shifts is unsure by about that much, and those from the blank were mostly more negative than the measured ones.", "threshold_shift_of_all_cells_V": {"mean": -1.181, "standard_error": 0.086, "cells": 126, "mean_from_the_stack_with_no_layer": -0.92}, "r2SCAN": {"vacuum_step_hafnia_less_silica_eV": 1.054, "slab_gap_eV": 3.377, "highest_filled_state_shares": {"O": 0.94, "Si": 0.0, "Hf": 0.05, "Nb": 0.0, "Na": 0.0}, "lowest_empty_state_shares": {"O": 0.31, "Si": 0.02, "Hf": 0.02, "Nb": 0.64, "Na": 0.01}, "threshold_shift_V": -2.831, "largest_force_left_eV_per_angstrom": 0.113, "dopants": {"Na": {"effective_coordination_number": 4.23, "oxygen_bond_angstrom": 2.417, "share_of_its_oxygens_on_Si": 0.83, "share_of_its_oxygens_on_Hf": 0.28}, "Nb": {"effective_coordination_number": 4.82, "oxygen_bond_angstrom": 1.92, "share_of_its_oxygens_on_Si": 0.42, "share_of_its_oxygens_on_Hf": 0.58}}, "Si_O_Si_bridges": 42, "oxygens_on_one_Si": 13, "O_O_bonds": 0}, "structure_from_the_learned_potentials": {"cell_angstrom": [10.5, 10.5, 29.0], "elements": "O O Si O Si Si Si O O O O Si O O O O O O O Si O Si O Si O Si Si O O Si O Si O O O O O Si O O Si O Si Si O O Si O O O O Si Si O O O Si O Si O O O O O O O O Si O Si Si O O O O O Hf O O Hf Hf Hf O O Hf O O O O O Hf O O Hf Hf Hf Hf O O O O O Hf O Hf O O O Hf O O O O O O O Hf Hf Hf Hf Hf O Hf Hf O O O O O O Hf O O Hf O O O Hf O O Hf O O O O O O O O O Nb O Na Nb O O Nb O Na O Nb Na Na O", "tags": "10101110010010010110101010010010010000111011101000000100111001110110001011212111111121122221121212111121122121122222111111212111111121111221111111111111111111111111", "positions_angstrom": [[3.858, 1.699, 9.961], [4.858, 1.587, 7.491], [5.066, 7.006, 9.38], [4.294, 5.002, 6.569], [0.492, 3.592, 11.299], [3.417, 2.486, 11.369], [2.841, 6.436, 14.516], [9.667, 4.363, 5.974], [8.791, 8.791, 8.117], [1.918, 2.929, 11.138], [9.619, 6.216, 7.637], [8.195, 3.984, 6.594], [4.372, 6.133, 10.543], [8.882, 0.385, 5.022], [7.023, 5.058, 6.238], [10.114, 3.004, 10.046], [2.601, 3.229, 5.758], [6.019, 2.347, 16.335], [7.563, 2.585, 10.36], [2.325, 1.642, 5.858], [3.02, 6.1, 12.868], [7.65, 1.052, 5.868], [3.543, 1.439, 12.568], [9.894, 7.629, 8.373], [6.412, 6.128, 15.568], [5.708, 5.776, 6.826], [1.197, 8.036, 6.098], [9.739, 6.687, 12.391], [0.794, 8.129, 7.695], [0.125, 5.529, 6.543], [5.953, 8.196, 10.024], [8.999, 10.402, 8.123], [2.305, 1.253, 7.462], [1.41, 7.194, 14.702], [0.942, 1.291, 5.116], [7.701, 0.554, 7.42], [5.988, 5.991, 8.414], [3.509, 1.893, 8.368], [5.672, 8.855, 12.62], [8.135, 8.618, 11.617], [4.332, 5.497, 12.076], [0.524, 9.231, 5.245], [6.583, 9.025, 11.314], [2.59, 1.093, 13.919], [10.179, 3.468, 12.687], [8.339, 3.732, 8.191], [9.877, 6.094, 10.912], [3.242, 3.494, 8.378], [4.696, 9.592, 6.934], [5.389, 7.23, 6.164], [7.774, 2.646, 5.815], [4.857, 0.524, 6.233], [4.173, 8.086, 6.842], [8.613, 5.132, 10.431], [3.883, 7.493, 8.336], [3.593, 0.827, 5.249], [8.671, 3.644, 9.755], [2.342, 9.95, 14.121], [8.965, 8.041, 12.909], [1.544, 5.079, 7.203], [6.196, 0.616, 5.335], [8.872, 1.071, 12.136], [4.298, 3.859, 11.663], [10.074, 7.354, 9.934], [0.556, 6.672, 5.477], [9.046, 0.454, 9.622], [0.696, 5.169, 10.944], [10.387, 0.167, 5.602], [2.803, 8.039, 5.981], [2.924, 4.26, 6.973], [8.054, 1.034, 10.77], [10.269, 0.291, 7.213], [3.583, 2.568, 17.611], [8.471, 0.772, 21.18], [6.09, 4.421, 22.154], [5.038, 2.681, 20.694], [1.815, 6.167, 23.131], [4.99, 6.202, 20.718], [5.54, 7.706, 17.817], [1.383, 5.938, 19.451], [3.598, 8.133, 17.422], [3.374, 4.601, 17.256], [3.038, 5.066, 15.318], [8.526, 7.874, 21.127], [9.5, 0.918, 22.909], [9.999, 6.048, 18.603], [4.122, 0.922, 14.85], [6.088, 0.92, 22.161], [8.286, 2.668, 23.255], [3.145, 7.919, 23.092], [6.978, 6.173, 21.536], [1.443, 1.041, 17.648], [2.972, 4.409, 19.393], [1.815, 9.664, 23.134], [4.048, 7.976, 21.232], [6.978, 2.669, 21.536], [1.84, 2.522, 19.301], [8.284, 6.162, 23.251], [8.5, 4.462, 21.171], [6.344, 9.009, 15.416], [1.376, 3.758, 17.388], [1.848, 9.1, 16.989], [9.502, 4.419, 22.896], [10.475, 0.593, 15.368], [8.065, 2.432, 16.403], [3.141, 0.916, 23.082], [0.064, 2.66, 22.192], [8.123, 7.782, 17.413], [6.978, 9.67, 21.539], [7.782, 2.604, 19.621], [2.499, 6.212, 21.216], [8.284, 9.664, 23.262], [0.063, 6.166, 22.195], [0.062, 9.664, 22.204], [6.088, 7.92, 22.163], [0.775, 4.414, 23.969], [4.081, 4.425, 21.233], [4.069, 0.919, 21.265], [6.808, 9.317, 17.439], [9.008, 4.255, 19.153], [6.783, 6.013, 17.578], [5.183, 4.949, 17.764], [9.5, 7.919, 22.904], [9.22, 7.861, 19.184], [3.143, 4.42, 23.081], [0.729, 7.887, 19.78], [7.509, 9.588, 19.446], [2.476, 9.647, 21.278], [7.8, 0.631, 17.347], [7.561, 6.022, 19.489], [0.895, 9.191, 15.156], [5.042, 9.688, 20.768], [0.775, 0.919, 23.978], [8.975, 0.828, 19.176], [9.855, 3.101, 15.266], [4.815, 10.169, 17.401], [9.998, 9.649, 18.558], [1.814, 2.665, 23.129], [0.774, 7.913, 23.976], [3.238, 8.436, 19.282], [1.51, 9.837, 19.258], [0.435, 4.068, 19.824], [7.998, 4.357, 17.272], [2.574, 2.69, 21.267], [2.148, 2.237, 15.068], [8.029, 1.584, 14.553], [2.521, 6.408, 17.745], [7.905, 7.4, 13.91], [3.997, 7.518, 15.0], [9.957, 9.006, 13.687], [0.796, 2.242, 16.426], [5.574, 6.008, 12.922], [6.197, 0.362, 13.909], [4.53, 1.35, 16.602], [9.627, 2.389, 17.834], [6.705, 0.122, 10.89], [6.067, 7.432, 14.393], [0.428, 1.088, 19.921], [5.605, 3.779, 9.624], [3.038, 0.838, 19.516], [9.8, 1.723, 13.705], [10.192, 5.305, 14.358], [3.398, 8.742, 12.579], [1.055, 1.26, 13.123]]}, "structure_after_r2SCAN": {"cell_angstrom": [10.5, 10.5, 29.0], "elements": "O O Si O Si Si Si O O O O Si O O O O O O O Si O Si O Si O Si Si O O Si O Si O O O O O Si O O Si O Si Si O O Si O O O O Si Si O O O Si O Si O O O O O O O O Si O Si Si O O O O O Hf O O Hf Hf Hf O O Hf O O O O O Hf O O Hf Hf Hf Hf O O O O O Hf O Hf O O O Hf O O O O O O O Hf Hf Hf Hf Hf O Hf Hf O O O O O O Hf O O Hf O O O Hf O O Hf O O O O O O O O O Nb O Na Nb O O Nb O Na O Nb Na Na O", "tags": "10101110010010010110101010010010010000111011101000000100111001110110001011212111111121122221121212111121122121122222111111212111111121111221111111111111111111111111", "positions_angstrom": [[3.826, 1.602, 9.933], [4.858, 1.587, 7.491], [5.017, 6.929, 9.397], [4.294, 5.002, 6.569], [0.45, 3.464, 11.282], [3.332, 2.302, 11.369], [2.733, 6.162, 14.45], [9.667, 4.363, 5.974], [8.791, 8.791, 8.117], [1.846, 2.749, 11.083], [9.619, 6.216, 7.637], [8.195, 3.984, 6.594], [4.286, 5.952, 10.457], [8.882, 0.385, 5.022], [7.023, 5.058, 6.238], [10.05, 2.9, 10.032], [2.601, 3.229, 5.758], [5.935, 1.864, 16.259], [7.485, 2.511, 10.301], [2.325, 1.642, 5.858], [2.879, 5.869, 12.787], [7.65, 1.052, 5.868], [3.416, 1.223, 12.541], [9.894, 7.629, 8.373], [6.308, 5.744, 15.498], [5.708, 5.776, 6.826], [1.197, 8.036, 6.098], [9.82, 6.591, 12.35], [0.794, 8.129, 7.695], [0.125, 5.529, 6.543], [5.912, 8.078, 10.066], [8.999, 10.402, 8.123], [2.305, 1.253, 7.462], [1.323, 6.931, 14.694], [0.942, 1.291, 5.116], [7.701, 0.554, 7.42], [5.988, 5.991, 8.414], [3.509, 1.893, 8.368], [5.647, 8.71, 12.639], [8.104, 8.474, 11.649], [4.201, 5.314, 12.002], [0.524, 9.231, 5.245], [6.558, 8.906, 11.349], [2.424, 0.819, 13.861], [10.191, 3.341, 12.693], [8.339, 3.732, 8.191], [9.902, 6.0, 10.876], [3.242, 3.494, 8.378], [4.696, 9.592, 6.934], [5.389, 7.23, 6.164], [7.774, 2.646, 5.815], [4.857, 0.524, 6.233], [4.173, 8.086, 6.842], [8.598, 5.063, 10.435], [3.883, 7.493, 8.336], [3.593, 0.827, 5.249], [8.627, 3.574, 9.761], [2.155, 9.678, 14.092], [8.868, 7.79, 12.935], [1.544, 5.079, 7.203], [6.196, 0.616, 5.335], [8.791, 1.041, 12.097], [4.21, 3.677, 11.644], [10.088, 7.285, 9.915], [0.556, 6.672, 5.477], [9.024, 0.417, 9.622], [0.685, 5.029, 10.86], [10.387, 0.167, 5.602], [2.803, 8.039, 5.981], [2.924, 4.26, 6.973], [7.982, 0.962, 10.749], [10.269, 0.291, 7.213], [3.45, 2.161, 17.491], [8.366, 0.302, 21.118], [5.986, 3.942, 22.095], [4.945, 2.202, 20.624], [1.712, 5.689, 23.072], [4.901, 5.724, 20.654], [5.464, 7.27, 17.752], [1.298, 5.464, 19.391], [3.525, 7.726, 17.41], [3.262, 4.204, 17.153], [2.95, 4.78, 15.225], [8.423, 7.398, 21.067], [9.397, 0.44, 22.85], [9.907, 5.584, 18.555], [3.941, 0.584, 14.827], [5.985, 0.442, 22.102], [8.183, 2.19, 23.196], [3.041, 7.44, 23.033], [6.874, 5.694, 21.477], [1.333, 0.686, 17.571], [2.897, 3.957, 19.321], [1.712, 9.186, 23.075], [3.96, 7.492, 21.196], [6.875, 2.191, 21.477], [1.768, 2.083, 19.272], [8.181, 5.684, 23.192], [8.386, 3.988, 21.111], [6.349, 8.644, 15.359], [1.263, 3.448, 17.373], [1.807, 8.756, 16.992], [9.398, 3.94, 22.837], [10.396, 0.347, 15.329], [7.973, 2.001, 16.374], [3.037, 0.438, 23.023], [-0.04, 2.182, 22.133], [8.05, 7.329, 17.354], [6.875, 9.192, 21.48], [7.684, 2.133, 19.553], [2.407, 5.737, 21.157], [8.18, 9.186, 23.203], [-0.041, 5.688, 22.136], [-0.041, 9.186, 22.145], [5.984, 7.442, 22.104], [0.672, 3.935, 23.91], [3.99, 3.95, 21.183], [3.974, 0.434, 21.211], [6.752, 8.873, 17.41], [8.916, 3.802, 19.107], [6.686, 5.565, 17.525], [5.075, 4.511, 17.654], [9.397, 7.44, 22.845], [9.141, 7.399, 19.134], [3.039, 3.942, 23.022], [0.639, 7.423, 19.723], [7.436, 9.116, 19.387], [2.39, 9.191, 21.222], [7.748, 0.184, 17.297], [7.459, 5.562, 19.424], [0.773, 8.914, 15.202], [4.952, 9.208, 20.705], [0.671, 0.44, 23.919], [8.898, 0.378, 19.128], [9.743, 2.839, 15.244], [4.741, 9.704, 17.33], [9.921, 9.191, 18.486], [1.711, 2.187, 23.07], [0.67, 7.434, 23.917], [3.167, 7.976, 19.251], [1.421, 9.38, 19.221], [0.342, 3.61, 19.798], [7.875, 3.911, 17.226], [2.491, 2.213, 21.21], [1.978, 2.0, 14.952], [7.991, 1.228, 14.506], [2.445, 5.994, 17.698], [7.804, 6.931, 13.752], [3.93, 7.223, 14.872], [9.734, 8.729, 13.873], [0.703, 1.932, 16.406], [5.46, 5.816, 12.808], [6.126, 0.081, 13.99], [4.429, 0.906, 16.58], [9.542, 1.991, 17.795], [6.679, -0.012, 10.856], [5.997, 7.084, 14.365], [0.341, 0.63, 19.858], [5.564, 3.77, 9.725], [2.956, 0.374, 19.424], [9.748, 1.551, 13.698], [10.041, 5.088, 14.389], [3.423, 8.495, 12.75], [0.912, 0.948, 13.001]]}, "run_times": ["melt and quench of 2 cells with the learned potential PET-MAD, 64 runs (164 atoms): 2,143 to 8,063 s each on 4 vCPUs (AMD EPYC, Intel Xeon).", "r²SCAN relaxation, 127 runs (164 atoms): 98 to 1,112 s each on 16 vCPUs (AMD EPYC, Intel Xeon).", "HSE06 single point, 3 runs (164 atoms): 463 to 929 s each on 16 vCPUs (AMD EPYC, Intel Xeon)."]}